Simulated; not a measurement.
{"formula": "ScWN3", "space_group": "P2_1/m", "property": "infrared spectrum", "method": {"name": "r²SCAN, from the harmonic vibrations at Γ and the Born charges", "program": "dft", "known_error": "In our tests of r²SCAN on 200 measured infrared and Raman lines of 41 crystals, half of the frequencies were within 1.6% and nine in ten within 7%, soft ones worst, but no intensity was compared with a measurement."}, "notes": ["By symmetry, the optical modes are 10Ag + 5Bg, seen in Raman spectra alone; and 4Au + 8Bu, seen in infrared spectra alone.", "Only a few kinds of bond are examined in naming a mode's motion, so it may also stretch others.", "The lines are at their harmonic, transverse frequencies. Stability away from Γ wasn't calculated. Intensities are areas, averaged over directions and for a mole of the formula as it's written. A relative one has the largest as 100, and is null where symmetry forbids the line. Brackets give the direction of the field that is absorbed. Only the main shares of the kinetic energy are given.", "The values leave out spin–orbit coupling.", "The remaining notes are on the crystal's structure and ground state.", "The gap in r²SCAN is typically 20 to 30% too narrow, by our tests."], "caution": "Some of these results are doubtful; see the notes after them.", "values": {"infrared_active_lines": 12, "strongest_line_cm-1": 664, "its_intensity_km_per_mol": 1822, "total_intensity_km_per_mol": 10236, "highest_polar_longitudinal_frequency_cm-1": 1019, "lines": [{"frequency_cm-1": 87, "symmetry": "Ag", "relative_intensity": null, "raman_active": true, "kinetic_energy": "W 68%, N 19%"}, {"frequency_cm-1": 91, "symmetry": "Bg", "relative_intensity": null, "raman_active": true, "kinetic_energy": "W 82%"}, {"frequency_cm-1": 159, "symmetry": "Ag", "relative_intensity": null, "raman_active": true, "kinetic_energy": "W 88%"}, {"frequency_cm-1": 180, "symmetry": "Au (∥ b)", "relative_intensity": 4, "raman_active": false, "kinetic_energy": "Sc 72%, W 22%"}, {"frequency_cm-1": 198, "symmetry": "Bg", "relative_intensity": null, "raman_active": true, "kinetic_energy": "Sc 80%"}, {"frequency_cm-1": 236, "symmetry": "Bu (⊥ b)", "relative_intensity": 13, "raman_active": false, "kinetic_energy": "Sc 75%, W 17%"}, {"frequency_cm-1": 240, "symmetry": "Ag", "relative_intensity": null, "raman_active": true, "kinetic_energy": "N 55%, Sc 40%"}, {"frequency_cm-1": 268, "symmetry": "Ag", "relative_intensity": null, "raman_active": true, "kinetic_energy": "Sc 86%"}, {"frequency_cm-1": 288, "symmetry": "Bu (⊥ b)", "relative_intensity": 2, "raman_active": false, "kinetic_energy": "N 93%"}, {"frequency_cm-1": 305, "symmetry": "Bu (⊥ b)", "relative_intensity": 53, "raman_active": false, "kinetic_energy": "Sc 79%"}, {"frequency_cm-1": 308, "symmetry": "Au (∥ b)", "relative_intensity": 52, "raman_active": false, "kinetic_energy": "N 95%"}, {"frequency_cm-1": 343, "symmetry": "Ag", "relative_intensity": null, "raman_active": true, "kinetic_energy": "Sc 53%, N 39%"}, {"frequency_cm-1": 360, "symmetry": "Au (∥ b)", "relative_intensity": 24, "raman_active": false, "kinetic_energy": "N 89%"}, {"frequency_cm-1": 370, "symmetry": "Bg", "relative_intensity": null, "raman_active": true, "kinetic_energy": "N 89%"}, {"frequency_cm-1": 387, "symmetry": "Bu (⊥ b)", "relative_intensity": 19, "raman_active": false, "kinetic_energy": "N 94%"}, {"frequency_cm-1": 406, "symmetry": "Ag", "relative_intensity": null, "raman_active": true, "kinetic_energy": "N 98%"}, {"frequency_cm-1": 414, "symmetry": "Bg", "relative_intensity": null, "raman_active": true, "kinetic_energy": "N 99%"}, {"frequency_cm-1": 445, "symmetry": "Bu (⊥ b)", "relative_intensity": 84, "raman_active": false, "kinetic_energy": "N 79%, W 17%"}, {"frequency_cm-1": 480, "symmetry": "Ag", "relative_intensity": null, "raman_active": true, "kinetic_energy": "N 89%"}, {"frequency_cm-1": 566, "symmetry": "Bu (⊥ b)", "relative_intensity": 52, "raman_active": false, "kinetic_energy": "N 90%"}, {"frequency_cm-1": 617, "symmetry": "Ag", "relative_intensity": null, "raman_active": true, "kinetic_energy": "N 98%"}, {"frequency_cm-1": 664, "symmetry": "Au (∥ b)", "relative_intensity": 100, "raman_active": false, "kinetic_energy": "N 95%", "motion": "stretches W–N"}, {"frequency_cm-1": 795, "symmetry": "Ag", "relative_intensity": null, "raman_active": true, "kinetic_energy": "N 93%", "motion": "stretches W–N"}, {"frequency_cm-1": 800, "symmetry": "Bg", "relative_intensity": null, "raman_active": true, "kinetic_energy": "N 97%", "motion": "stretches W–N"}, {"frequency_cm-1": 837, "symmetry": "Bu (⊥ b)", "relative_intensity": 93, "raman_active": false, "kinetic_energy": "N 94%", "motion": "stretches W–N"}, {"frequency_cm-1": 933, "symmetry": "Bu (⊥ b)", "relative_intensity": 65, "raman_active": false, "kinetic_energy": "N 97%", "motion": "stretches W–N"}, {"frequency_cm-1": 985, "symmetry": "Ag", "relative_intensity": null, "raman_active": true, "kinetic_energy": "N 97%", "motion": "stretches W–N"}]}, "structure": {"cell": {"a": 5.319, "b": 3.466, "c": 7.907, "beta": 107.91}, "sites": [["Sc", "2e", 0.0291, 0.25, 0.3276], ["W", "2e", 0.4823, 0.25, 0.8165], ["N", "2e", 0.2062, 0.25, 0.606], ["N", "2e", 0.6291, 0.25, 0.1129], ["N", "2e", 0.783, 0.25, 0.759]], "relaxed_in": "r²SCAN", "starting_structure": "a calculated one from the Open Quantum Materials Database"}, "ground_state": {"method": "r²SCAN", "program": "dft", "energy_above_hull_meV_per_atom": 4, "magnetic_order": "none"}, "notes_on_the_results": {"notes": ["The second strongest line, at 837 cm⁻¹, is 93% as strong as the strongest, so a small error could make them change places.", "The Born charges, as means over directions and each element's atoms, are 4.20 for Sc, 5.51 for W and −3.24 for N. A line's dipole needn't follow from the mean Born charges, since their principal values run from 4.10 to 6.41 for W and from −6.01 to −0.92 for N."]}, "run_times": {"this_property": ["r²SCAN DFPT Γ-point phonons, permittivity and Born charges with their ground state (10 atoms, 120 k-points, further k-points of its own for the field's response): 31 s on 16 vCPUs (AMD EPYC)."]}}